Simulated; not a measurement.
{"formula": "Zr4TiZn3", "space_group": "P4/mmm", "property": "magnetic moments under pressure", "method": {"name": "r²SCAN, from cells of slightly less and more volume with the shape and atoms relaxed, at 0 K", "program": "dft", "known_error": "In our tests of r²SCAN on three strongly magnetic metals, the net moment's fall with pressure was within 12% of the measured one in two of them, but three times too small in YFe₂, and in 29 crystals whose d ln m/d ln V was 1 or more, another meta-GGA found no magnetic order in half, and typically differed by a factor of two in the rest."}, "caution": "The crystal's structure or ground state is in some doubt; see the notes after the results.", "structure": {"cell": {"a": 3.342, "c": 13.624}, "sites": [["Zr", "2g", 0, 0, 0.1322], ["Zr", "2g", 0, 0, 0.378], ["Ti", "1c", 0.5, 0.5, 0], ["Zn", "1d", 0.5, 0.5, 0.5], ["Zn", "2h", 0.5, 0.5, 0.2548]], "relaxed_in": "r²SCAN", "starting_structure": "a calculated one from the Alexandria database"}, "values": {"log_moment_slope_with_log_volume": 0.87, "hydrostatic_bulk_modulus_GPa": 107}, "ground_state": {"method": "r²SCAN", "program": "dft", "energy_above_hull_meV_per_atom": 15, "magnetic_order": "antiferromagnetic"}, "notes_on_the_results": {"notes": ["With 2% less and more volume (steps of 0.02 in ln V), and the shape and atoms relaxed, in the same magnetic order, the pressure changes by +2.22 and −2.05 GPa, which is a bulk modulus of 107 GPa. Each 1% of volume changes a by 0.32% and c by 0.36%.", "The integral of the spin density's size, which is 0.29 μB per atom, changes by −1.73% when squeezed and by +1.75% when stretched, so d ln m/d ln V is 0.87.", "The remaining notes are on the crystal's structure and ground state.", "Only some starts reach its moments, and DFT often gives such a metal moments that the real one lacks, so this one's may not be real."]}, "run_times": {"this_property": ["r²SCAN relaxation in a fixed cell, 5 runs (16 atoms, 288 k-points, spin-polarised): from 23 s (1 step) to 49 s (3 steps) on 16 vCPUs (AMD EPYC), summing to 2.9 min."]}}